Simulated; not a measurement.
{"formula": "LiFeF3", "space_group": "P2_1/m", "property": "refractive index and optical absorption", "method": {"name": "r²SCAN+U by independent particles, moved to HSE06's gap, without excitons, local fields, phonons or spin–orbit coupling", "program": "dft", "known_error": "We have no test on magnets, and in our tests on 54 other crystals with direct gaps over 1.2 eV, it missed the refractive index measured below the gap by 3% on average."}, "notes": ["In a magnet one shift for all transitions is crude, and those within an ion's own shell, which colour many such crystals, are missing.", "The onsets share the error of HSE06's gap. In our tests on 44 magnetic insulators of 3d metals, HSE06 missed the measured gap, mostly an edge of absorption, by 0.7 eV on average, and was usually too wide.", "The remaining notes are on the crystal's structure and ground state.", "In our tests on five chlorides and bromides, the gap in r²SCAN with a U was up to 1.5 eV too narrow. We have tested no fluoride, whose gap may be several eV too narrow.", "r²SCAN+U can choose the wrong magnetic order, or give one to a crystal that really has none."], "caution": "Some of these results are doubtful; see the notes after them.", "values": {"refractive_index_at_long_wavelengths": 1.48, "electronic_permittivity": 2.19, "refractive_index_at_589_nm": 1.49, "refractive_index_at_589_nm_by_polarisation": {"at 12° from c": 1.48, "along b": 1.49, "at 12° from a": 1.5}, "birefringence_at_long_wavelengths": 0.025, "birefringence_at_589_nm": 0.026, "abbe_number": 69, "onset_of_direct_absorption_at_1_per_μm_eV": 6.26, "onset_above_band_gap_eV": 2.51, "onset_of_direct_absorption_at_10_per_μm_eV": 8.08, "direct_absorption_at_589_nm_per_μm": 0, "efficiency_of_an_ideal_solar_cell_0.5_μm_thick_by_direct_absorption_percent": 0.0}, "structure": {"cell": {"a": 3.168, "b": 7.307, "c": 4.835, "beta": 90.69}, "sites": [["Li", "2e", 0.4968, 0.25, 0.5318], ["Fe", "2a", 0, 0, 0], ["F", "2e", 1.0028, 0.25, 0.7599], ["F", "4f", 0.4836, 0.0694, 0.248]], "relaxed_in": "r²SCAN+U (U = 2.5 eV on Fe)", "starting_structure": "a calculated one from the Materials Project"}, "ground_state": {"method": "r²SCAN+U", "program": "dft", "energy_above_hull_meV_per_atom": 44, "magnetic_order": "antiferromagnetic"}, "notes_on_the_results": {"notes": ["Every transition is moved up by 0.72 eV, which makes the least direct gap 3.75 eV, as in HSE06. That is also its band gap, to within 0.02 eV.", "The transition across r²SCAN+U's least direct gap, at Γ, is forbidden or nearly so: its Kane energy 2|p|²/m is under 0.01 eV. No transition at that point up to 3.0 eV higher has a mean Kane energy of 1 eV.", "Direct absorption that is under 1 per μm, but can still matter in a thick piece, begins at the least direct gap of 3.75 eV.", "Some polarisation reaches 1 per μm at 4.38 eV, but from 4.51 to 6.16 eV none does, and only at 6.42 eV do they all. The first polarisation lies at 19° from a and the last at 30° from c, 42° apart. In between, the strongest absorption falls back to 0.07 per μm, at 4.57 eV.", "Up to 11 eV, the mean ε₂, smoothed by 0.1 eV, has peaks of 0.22 at 6.5 eV and 2.0 at 10.6 eV.", "A weaker band lies below the main absorption, and the onset at 1 per μm may be either's.", "The remaining notes are on the crystal's structure and ground state.", "Another structure of this formula, one from the Materials Project in space group Cmc2_1, lies 20 meV per atom below the crystal."]}, "run_times": {"this_property": ["HSE06 single point with band energies (10 atoms, 48 k-points, bands at 5 k-points, spin-polarised): 30 s on 16 vCPUs (Intel Xeon).", "r²SCAN+U single point with independent-particle optics (10 atoms, 336 k-points, 168-point k-mesh for the optics, 77 bands, k·p interpolation between the k-points, spin-polarised): 52 s on 16 vCPUs (Intel Xeon).", "r²SCAN+U single point with independent-particle optics (10 atoms, 336 k-points, 1 k-point for the optics, 26 empty bands, spin-polarised): 46 s on 16 vCPUs (Intel Xeon).", "Together these used 34 vCPU-minutes."]}}